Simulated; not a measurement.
{"formula": "CaP", "space_group": "P-6m2", "property": "infrared spectrum", "method": {"name": "r²SCAN, from the harmonic vibrations at Γ and the Born charges", "program": "dft", "known_error": "In our tests of r²SCAN on 200 measured infrared and Raman lines of 41 crystals, half of the frequencies were within 1.6% and nine in ten within 7%, soft ones worst, but no intensity was compared with a measurement."}, "notes": ["Only a few kinds of bond are examined in naming a mode's motion, so it may also stretch others.", "The lines are at their harmonic, transverse frequencies. Stability away from Γ wasn't calculated. Intensities are areas, averaged over directions and for a mole of the formula as it's written. A relative one has the largest as 100, and is null where symmetry forbids the line. Brackets give the direction of the field that is absorbed. Only the main shares of the kinetic energy are given."], "values": {"infrared_active_lines": 4, "strongest_line_cm-1": 291, "its_intensity_km_per_mol": 383, "total_intensity_km_per_mol": 723, "highest_polar_longitudinal_frequency_cm-1": 349, "lines": [{"frequency_cm-1": 176, "symmetry": "E′ (⊥ c)", "relative_intensity": 28, "raman_active": true, "kinetic_energy": "Ca 89%"}, {"frequency_cm-1": 198, "symmetry": "A2″ (∥ c)", "relative_intensity": 61, "raman_active": false, "kinetic_energy": "P 51%, Ca 49%"}, {"frequency_cm-1": 211, "symmetry": "E″", "relative_intensity": null, "raman_active": true, "kinetic_energy": "P 100%", "motion": "turns P₂ groups"}, {"frequency_cm-1": 238, "symmetry": "A2″ (∥ c)", "relative_intensity": 0, "raman_active": false, "kinetic_energy": "Ca 95%"}, {"frequency_cm-1": 291, "symmetry": "E′ (⊥ c)", "relative_intensity": 100, "raman_active": true, "kinetic_energy": "Ca 55%, P 45%"}, {"frequency_cm-1": 332, "symmetry": "A1′", "relative_intensity": null, "raman_active": true, "kinetic_energy": "P 100%", "motion": "stretches P–P"}]}, "structure": {"cell": {"a": 4.469, "c": 5.609}, "sites": [["Ca", "1a", 0, 0, 0], ["Ca", "1d", "1/3", "2/3", 0.5], ["P", "2i", "2/3", "1/3", 0.2093]], "relaxed_in": "r²SCAN", "starting_structure": "a calculated one from the Alexandria database"}, "ground_state": {"method": "r²SCAN", "program": "dft", "energy_above_hull_meV_per_atom": 42, "magnetic_order": "none"}, "notes_on_the_results": {"notes": ["By symmetry, the optical modes are A1′ + E″, seen in Raman spectra alone; 2A2″, seen in infrared spectra alone; and 2E′, seen in both Raman and infrared spectra.", "The Born charges, as means over directions and each element's atoms, are 2.05 for Ca and −2.05 for P. A line's dipole needn't follow from the mean Born charges, since their principal values run from 1.15 to 2.79 for Ca.", "The remaining notes are on the crystal's structure and ground state.", "The crystal lies 42 meV per atom above another structure of this formula, one from the Materials Project in space group P-62m.", "At its size, the gap in r²SCAN is typically 20 to 40% too narrow, by our tests, and can be under half the real one."]}, "run_times": {"this_property": ["r²SCAN DFPT Γ-point phonons, permittivity and Born charges with their ground state (4 atoms, 180 k-points, 800-point k-mesh for the density and further k-points of its own for the field's response): 69 s on 4 vCPUs (Intel Xeon)."]}}